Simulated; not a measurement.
{"formula": "IrAsBr2", "space_group": "P3m1", "property": "electric field gradients and quadrupole couplings", "method": {"name": "r²SCAN+rVV10", "program": "dft", "known_error": "These runs use's own PAW data, which differ from the ground state's."}, "notes": ["The gradients are for atoms at rest. Vzz is the tensor's principal value of largest size. A coupling is the size of eQVzz/h, for the isotope's tabulated quadrupole moment Q (Stone, IAEA, INDC(NDS)-0833, 2021). A site's number counts its element's sites in the structure's order.", "Spin–orbit coupling is left out, which can move the gradients at and beside Ir. In our tests it moved some heavy elements' by next to nothing, and Bi's in Bi₂Se₃ by over half.", "The remaining notes are on the crystal's structure and ground state.", "In our tests on compounds of Rh, Ir, Pd, Pt or Au with oxygen or a halogen, the gap in r²SCAN+rVV10 was typically 30 to 50% narrower than HSE06's, which may itself be too wide.", "With spin–orbit coupling a gap in r²SCAN+rVV10 is usually too narrow, so it needn't be nearer the real one than the gap without."], "structure": {"cell": {"a": 3.712, "c": 7.999}, "sites": [["Ir", "1a", 0, 0, 0], ["As", "1b", "1/3", "2/3", 0.1309], ["Br", "1b", "1/3", "2/3", 0.4208], ["Br", "1c", "2/3", "1/3", 0.7985]], "relaxed_in": "r²SCAN+rVV10", "starting_structure": "a calculated one from the Alexandria database"}, "values": {"sites": {"Ir": {"Vzz_1e21_V_per_m2": -0.4, "asymmetry": 0.0, "Vzz_axis": "along c", "isotope": "191Ir", "quadrupole_coupling_size_MHz": 7.84, "highest_NQR_line_MHz": 3.92}, "As": {"Vzz_1e21_V_per_m2": 21.2, "asymmetry": 0.0, "isotope": "75As", "quadrupole_coupling_size_MHz": 160, "highest_NQR_line_MHz": 79.9}, "Br1": {"Vzz_1e21_V_per_m2": 61.4, "asymmetry": 0.0, "isotope": "79Br", "quadrupole_coupling_size_MHz": 459, "highest_NQR_line_MHz": 229}, "Br2": {"Vzz_1e21_V_per_m2": 5.12, "asymmetry": 0.0, "isotope": "79Br", "quadrupole_coupling_size_MHz": 38.2, "highest_NQR_line_MHz": 19.1}}}, "ground_state": {"method": "r²SCAN+rVV10", "program": "dft", "energy_above_hull_meV_per_atom": 49, "magnetic_order": "none"}, "notes_on_the_results": {"notes": ["By Löwdin's projections in the DFT code, Ir's d orbitals hold 8.02 electrons, and dxy + dx²−y² − (dxz + dyz)/2 − dz² is −0.01, with z along the axis of Vzz. These counts move charge from anions to cations, so they compare only between sites with like neighbours, and to about 0.03 electron. A positive imbalance makes Vzz more positive, but uneven p orbitals, which aren't counted, often outweigh it.", "The gradient at Ir is less sure than the known error says."]}, "run_times": {"this_property": ["r²SCAN+rVV10 single point with electric field gradients (4 atoms, 500 k-points): 22 s on 4 vCPUs (Intel Xeon).", "r²SCAN+rVV10 single point (4 atoms, 500 k-points): 16 s on 4 vCPUs (Intel Xeon).", "Together these used 2.5 vCPU-minutes."]}}